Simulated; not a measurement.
{"step": "AlH(CH3)2* → Al(CH3)2* + H*", "covered_by": "tmm*, 2 in the cell, or 1.9 a nm²", "abbreviations": {"tmm": "trimethylenemethane, C4H6"}, "face": "RuAl(100)", "about": "Part of a network of reactions for the thermal atomic layer deposition of RuAl on itself. The slab was cut from the crystal at rev-vdW-DF2's lattice (a = 2.993 Å), and is 8.8 Å thick, with its lowest 57% of atoms held and Al outermost. In rev-vdW-DF2 it had the lowest surface energy of 8 endings of 5 low-index faces that aren't polar, each in its smallest cell, at chemical potentials midway between those of the film's equilibria with its two neighbouring solids. In rev-vdW-DF2's tests of this slab with Cl, CO and an adatom, a finer k-mesh than the energies' moved an energy of adsorption by up to 0.02 eV (0.9%), a wider cell (where the site was the same) by 0.02 eV (0.9%), and more held layers by 0.02 eV (1.2%), where the percentages are of those energies' mean size.", "method": "Plane-wave PAW DFT in our DFT code. rev-vdW-DF2 made the structures and vibrations, from starts that learned potentials proposed, and r²SCAN+rVV10, optB88-vdW and RPBE are single points on those structures. optB88-vdW is close kin to rev-vdW-DF2, so their agreement shows little. RPBE has no dispersion, so it binds large fragments too weakly, to the slab and to each other. A star marks what is adsorbed. Energies are electronic, with no zero-point energy unless they say so. PET-MAD ran with D3 dispersion. The slab is Al48Ru36, with its lowest 48 atoms held, in a cell of 1.07 nm² by 25 Å, with a dipole correction. Its k-mesh is 2×2 shifted for structures and 3×3 for energies, which are extrapolated from a Gaussian smearing of 0.2 eV. Each energy had a search for lower electronic states. rev-vdW-DF2's also tested for a magnet, and the other methods have spin only where it found one. In a bond or a structure the slab's atoms are marked (s) and the layer's (l), and z is from the slab's highest atom under the layer alone. Atoms count as bonded within 1.22 times the sum of their covalent radii plus 0.1 Å, and hollows of different stacking aren't told apart. Wavenumbers are with the slab held still, so by the reduced mass the stretch of a bond to one of its atoms is too low, by up to about half where that atom is much the lighter. The layer is held still too, so the stretch of a heavy atom's bond to one of its light atoms can be several times too low. The layer's copies are spectators, and whatever the equation names is added to them. Every structure has that same count, which stay whole on the slab but are arranged anew, and its energy is taken against the layer alone, as its own search arranged it, which needn't be the lowest way. What is added can squeeze the spectators into the rest of a small cell, which can cost more than on a wide face at this coverage. Only a metal atom that is added, bare or in a complex, may bond to spectators, and not if one of its ligands is their like. Any other bond to one counts as another species, and so as another step. Whether such a layer would form, or last at a process's temperature, isn't tested here. Each reactant and product is at its lowest found, in a cell of its own with the whole layer. But AlH(CH3)2* was sought by landing the free molecule, so a lower form may lie behind a barrier. A path may pass through such a form, and the values still count from the given one.", "the_layer_alone_in_rev-vdW-DF2": {"copies_by_their_bonds": {"C to 1 Al (×3)": 2}}, "search": "The learned potential PET-MAD began 18 scans and 40 guesses with the bonds half made, tried tops in 80 further arrangements of the spectators, and refined the lowest. DFT tried 3 of its lowest paths, and a lower one may exist. Moves between sites, of the spectators too, are taken to be faster than the step.", "known_errors": ["Against 15 barriers of small molecules on Ru, Rh, Ir and NiAl, derived from measurements (three are those of functionals that match molecular beams, one of them RPBE), the mean absolute error was 0.41 eV (46% of the mean size) in rev-vdW-DF2, 0.50 (55%) in r²SCAN+rVV10, 0.35 (39%) in optB88-vdW and 0.16 (18%) in RPBE. On average rev-vdW-DF2 put the 7 from the gas 0.56 eV (77%) too low, the 5 splittings on the surface 0.29 eV (31%) too low and the 3 recombinations 0.28 eV (22%) too high. In rev-vdW-DF2, 29 differences between them of over 0.2 eV (0.87 on average) were 58% off, and 86% had the right sign. So rev-vdW-DF2 missed our pass mark (0.2 eV and 25%, with differences under 50% off and 85% right in sign). RPBE met it. Trends between faces are barely tested. No measured case had a halogen, a precursor or a large ligand, or was on Mo or a silicide.", "In all 26 whole reactions that were checked against tabulated enthalpies (of metal halides, carbonyls and RuO₄), all four methods put the way from the gaseous precursor to the film too far uphill, by a mean 1.6 to 1.9 eV a molecule (47% to 57% of the mean size). Their spread doesn't show this error, and how it's shared among the steps is unknown.", "That check is of clean faces. Among spectators only two values were checked, water's binding among O on Ru and CO's barrier to burning among O on Rh (with 0.44 of a layer, against the measured 0.5), and the mean absolute error was 0.18 eV (20% of the mean size) in rev-vdW-DF2, 0.33 (37%) in r²SCAN+rVV10, 0.18 (21%) in optB88-vdW and 0.27 (30%) in RPBE. These are too few for a pass.", "A lower arrangement may exist. A fragment that is no step's reactant has seldom had such a start.", "Of 161 random states and tops on covered faces, a search twice as long from another seed found one lower by over 0.1 eV for 29 (18%), by 1.12 eV at most, and only a higher one for 25. It found one for 1 of the 2 that had none.", "In 14 random cases with no spin in the narrower cells, VASP's r²SCAN+rVV10 gave the saddles' heights over their two ends within 0.008 eV of this program's on average (1.0% of their mean size), and 0.04 eV at worst."], "outcome": "The top is a saddle that was converged on DFT's forces, with a negative curvature along its mode. DFT relaxations from its two sides gave the structures before and after it. Those could stop at 0.05 eV/Å, so either may be a shelf and no true minimum.", "top_above_the_reactants_eV": {"covered": {"rev-vdW-DF2": 1.44, "r²SCAN+rVV10": 1.51, "optB88-vdW": 1.51, "RPBE": 1.47, "range": "0.07 eV, 5% of their mean size (0.07 eV without RPBE)"}, "clean": {"rev-vdW-DF2": 1.08, "r²SCAN+rVV10": 1.28, "optB88-vdW": 1.05, "RPBE": 1.0}}, "top_above_the_free_molecule_eV": {"covered": {"rev-vdW-DF2": -0.56, "r²SCAN+rVV10": -0.74, "optB88-vdW": -0.5, "RPBE": 0.45, "range": "1.19 eV, 212% of their mean size (0.24 eV without RPBE)", "signs": "differ, but only by RPBE's"}, "clean": {"rev-vdW-DF2": -0.91, "r²SCAN+rVV10": -0.96, "optB88-vdW": -0.92, "RPBE": -0.28}}, "top_above_the_products_eV": {"covered": {"rev-vdW-DF2": 0.66, "r²SCAN+rVV10": 0.6, "optB88-vdW": 0.78, "RPBE": 0.64, "range": "0.18 eV, 27% of their mean size (0.18 eV without RPBE)"}, "clean": {"rev-vdW-DF2": 0.23, "r²SCAN+rVV10": 0.22, "optB88-vdW": 0.24, "RPBE": 0.24}}, "reaction_energy_eV": {"covered": {"rev-vdW-DF2": 0.77, "r²SCAN+rVV10": 0.92, "optB88-vdW": 0.73, "RPBE": 0.83, "range": "0.19 eV, 23% of their mean size (0.19 eV without RPBE)", "signs": "agree"}, "clean": {"rev-vdW-DF2": 0.85, "r²SCAN+rVV10": 1.06, "optB88-vdW": 0.81, "RPBE": 0.76}}, "rise_of_the_top_from_the_clean_face_eV": {"rev-vdW-DF2": 0.35, "r²SCAN+rVV10": 0.21, "optB88-vdW": 0.42, "RPBE": 0.74, "range": "0.53 eV, 123% of their mean size (0.21 eV without RPBE)", "signs": "agree"}, "entrance": "PET-MAD pressed the molecule through the layer onto the slab and lifted it off in several ways, and DFT relaxed only the highest point of the lowest one or two, with the height of its centre held and springs that keep its bonds from stretching far, which can raise it. A point whose layer then moved by over 0.8 Å is passed over, so the easiest way in may be lower. It lay 5.0 Å from the slab, and at -0.34 eV against the free molecule in rev-vdW-DF2. So no clear barrier over the gas was seen, but the potential may hide one further in.", "rates": {"about": "By transition-state theory, at kT/h over the highest in free energy of the top and the two sides, with no tunnelling, diffusion or count of equivalent paths. Where two fragments meet, a constant is per site, and is to be multiplied by both coverages. The adsorbate's atoms vibrate harmonically on a rigid slab, with imaginary modes and those under 50 cm⁻¹ raised to that, which understates the entropy of what is loosely bound. They leave out the layer's own vibrations and the entropy of its arrangements.", "°C": [200, 300, 400], "forward": {"rev-vdW-DF2_zero_point_change_to_the_top_eV": -0.09, "rev-vdW-DF2_prefactor_over_the_top_at_300_°C_per_s": "2.1e+13", "log10_rate_constant_per_s": {"rev-vdW-DF2": [-1.1, 1.5, 3.3], "r²SCAN+rVV10": [-2.0, 0.8, 2.7], "optB88-vdW": [-1.9, 0.9, 2.8], "RPBE": [-1.5, 1.1, 3.0], "range": [0.9, 0.7, 0.6], "range_without_RPBE": [0.9, 0.7, 0.6]}}, "backward": {"rev-vdW-DF2_zero_point_change_to_the_top_eV": -0.07, "rev-vdW-DF2_prefactor_over_the_top_at_300_°C_per_s": "1.8e+13", "log10_rate_constant_per_s": {"rev-vdW-DF2": [6.8, 8.0, 8.8], "r²SCAN+rVV10": [7.6, 8.6, 9.3], "optB88-vdW": [5.6, 7.0, 8.0], "RPBE": [7.1, 8.2, 9.0], "range": [2.0, 1.6, 1.3], "range_without_RPBE": [2.0, 1.6, 1.3]}}, "from_the_gas": {"about": "Of an ideal gas that is trapped at every collision, and then either leaves or takes this step, on 15 sites a nm². It assumes a free way to where the path begins, which may be a ready hole in the layer, so the real chance may be orders of magnitude lower.", "collisions_per_site_and_s_at_10_Pa": [11000.0, 9600.0, 8900.0], "log10_chance_per_collision_if_the_way_in_is_free": {"rev-vdW-DF2": [-0.1, -0.6, -1.1], "r²SCAN+rVV10": [0.0, 0.0, -0.2], "optB88-vdW": [-0.4, -1.0, -1.5], "RPBE": [-10.3, -9.4, -8.7], "range": [10.3, 9.4, 8.5], "range_without_RPBE": [0.4, 1.0, 1.3]}}}, "in_rev-vdW-DF2": {"apart": {"AlH(CH3)2*": "Al to 4 Al and 1 Ru; C to 1 Al; H to 1 Al", "Al(CH3)2*": "Al to 4 Al and 1 Ru; C to 1 Al", "H*": "H to 1 Al"}, "along_the_path": {"before": {"eV_against_the_top_on_the_structures_mesh": -1.41, "parting_Al1–H10_Å": 1.76, "bonded": "Al to 4 Al and 1 Ru; C to 1 Al; H to 1 Al"}, "top": {"eV_against_the_top_on_the_structures_mesh": 0.0, "parting_Al1–H10_Å": 2.32, "bonded": "Al to 4 Al and 1 Ru; C to 1 Al; H to 1 Al"}, "after": {"eV_against_the_top_on_the_structures_mesh": -0.58, "parting_Al1–H10_Å": 3.03, "bonded": "Al to 4 Al and 1 Ru; C to 1 Al; H to 1 Ru"}}, "at_the_top": {"bonds_to_the_slab_Å": {"Al1–Al(s)": [2.56, 2.6, 2.94, 2.96], "Al1–Ru(s)": [2.64], "C6–Al(s)": [2.3], "H10–Al(s)": [1.75]}, "own_bonds_Å": {"Al1–C2": 1.99, "Al1–C6": 2.11}, "bader_charge_e": -0.51, "bader_charges_e": {"Al1": 1.71, "C2": -0.7, "C6": -0.87}, "work_function_eV": {"the_layer_alone": 3.76, "with_it": 3.76}, "wavenumbers_cm-1": "1028i 86 93 129 142 156 182 191 215 273 455 534 556 594 607 643 668 1170 1199 1327 1378 1385 1392 1394 2905 2912 2957 2980 2989 2992", "to_the_nearest_spectators_Å": ["H4–H(l) 2.26", "H7–H(l) 2.32"], "structure_Å": "Al1 0.00 0.00 1.36; C2 -0.64 1.08 2.90; H3 0.12 1.10 3.70; H4 -0.85 2.13 2.64; H5 -1.56 0.65 3.32; C6 0.00 -1.94 2.17; H7 0.34 -2.96 1.93; H8 -1.02 -2.05 2.59; H9 0.68 -1.64 2.99; H10 2.07 -0.81 0.70; Ru(s) -0.27 0.14 -1.27; Al(s) 0.04 -2.10 -0.12; Al(s) -0.73 2.33 -0.28; Al(s) 1.98 0.70 -0.17; Al(s) -2.46 -0.25 -0.28; H(l) 0.10 4.17 2.37; H(l) -0.04 -5.21 2.37"}}, "run_times": ["a search for a fragment's layers with the learned potential PET-MAD (144 atoms): 2,945 s on 16 vCPUs (AMD EPYC).", "anneals by molecular dynamics, and relaxations with a learned potential, and not DFT (104 atoms): 141 s on one shared H100.", "relaxations with a learned potential, and not DFT (104 atoms): 1 s on one shared H100.", "rev-vdW-DF2 relaxation of a slab in our DFT code, 5 runs (104 atoms): 56 to 89 s each on 16 vCPUs (AMD EPYC).", "rev-vdW-DF2 single point on a slab in our DFT code, with a search for lower electronic states, 4 runs (104 to 114 atoms): 25 to 391 s each on 16 vCPUs (AMD EPYC).", "a search for a fragment's poses with the learned potential PET-MAD (94 atoms): 849 s on 16 vCPUs (AMD EPYC).", "a search for a step's saddles with the learned potential PET-MAD, 2 runs (94 to 114 atoms): 1,784 to 2,473 s each on 16 vCPUs (AMD EPYC).", "a search for a fragment's poses among spectators with the learned potential PET-MAD (114 atoms): 879 s on 16 vCPUs (AMD EPYC).", "rev-vdW-DF2 search for a saddle and its ends in our DFT code, with the learned potential PET-MAD choosing the steps (114 atoms): 685 s on 16 vCPUs (Intel Xeon).", "r²SCAN+rVV10 single point on a slab in our DFT code, with a search for lower electronic states, 2 runs (104 to 114 atoms): 186 to 363 s each on 16 vCPUs (Intel Xeon).", "optB88-vdW single point on a slab in our DFT code, with a search for lower electronic states, 2 runs (104 to 114 atoms): 67 to 98 s each on 16 vCPUs (AMD EPYC, Intel Xeon).", "RPBE single point on a slab in our DFT code, with a search for lower electronic states, 2 runs (104 to 114 atoms): 60 to 77 s each on 16 vCPUs (Intel Xeon).", "rev-vdW-DF2 force constants of an adsorbate by finite differences in our DFT code, 2 runs (114 atoms): 355 to 413 s each on 16 vCPUs (AMD EPYC)."]}